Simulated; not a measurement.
{"formula": "Co5Pd", "space_group": "Cmmm", "property": "magnetic ground state among collinear orders", "method": {"name": "r²SCAN", "program": "dft", "known_error": "On metals of V to Ni other than oxides and halides in our tests, it told rightly whether a magnet has a net moment or is an antiferromagnet in 82 of 96, made strong magnets' net moments 14% too large on average, and gave moments to 13 of 22 that have no magnetic order. Its competing phases and elements may have used any of our builds. Put on one zero, their energies agreed within 0.13 meV per atom in nine of ten, but about one magnetic run in fifty ended in another state."}, "notes": ["The moments are spins alone, and a site's is that within a sphere whose radius is about 0.4 of its atom's shortest bond.", "A label such as Co1 counts that element's sites, in the structure's order.", "Moments that are too large can reverse the polarisation's sign, as they do in iron.", "r²SCAN puts the magnetic metals Cr, Fe and Co too low in energy beside many of their compounds, so one that has been made can seem unstable, most of all where that element is among its competing phases.", "In our tests r²SCAN made most magnetic metals' net moments too large, a few by over half. A weak moment can be several times too large, and even a large one may not be real."], "caution": "Some of these results are doubtful; see the notes after them.", "structure": {"cell": {"a": 3.624, "b": 10.583, "c": 3.635}, "sites": [["Co", "2a", 0, 0, 0], ["Co", "4i", 0, 0.3286, 0], ["Co", "4j", 0, 0.172, 0.5], ["Pd", "2c", 0.5, 0, 0.5]], "relaxed_in": "r²SCAN", "starting_structure": "a calculated one from the Alexandria database"}, "values": {"magnetic_order": "ferromagnetic", "kind_of_order_is_decided_in_this_method": true, "net_moment_μB_per_formula_unit": 9.77, "magnetisation_T": 1.63, "site_moments_μB": {"Co1": 2.05, "Co2": 2.03, "Co3": 2.0, "Pd": 0.27}, "spin_polarisation_at_fermi_level_percent": -70, "list_of_orders": [{"order": "parallel spins", "energy_meV_per_magnetic_atom": 0}, {"order": "spins opposed in none of the Co3–Co3 pairs at 2.45 Å, none of the Co2–Co3 pairs at 2.45 Å, none of the Co2–Co2 pairs at 2.46 Å and all of the Co1–Co2 pairs at 2.56 Å", "energy_meV_per_magnetic_atom": 191}, {"order": "spins opposed in half of the Co3–Co3 pairs at 2.45 Å, none of the Co2–Co3 pairs at 2.45 Å, half of the Co2–Co2 pairs at 2.46 Å and half of the Co1–Co2 pairs at 2.56 Å", "energy_meV_per_magnetic_atom": 213}, {"order": "spins opposed in all of the Co3–Co3 pairs at 2.45 Å, all of the Co2–Co3 pairs at 2.45 Å, all of the Co2–Co2 pairs at 2.46 Å and none of the Co1–Co2 pairs at 2.56 Å", "energy_meV_per_magnetic_atom": 214}]}, "ground_state": {"method": "r²SCAN", "program": "dft", "energy_above_hull_meV_per_atom": 55}, "notes_on_the_results": {"notes": ["By their coarse meshes of k-points, the list's energies can be several meV off.", "The polarisation is averaged over about 0.1 eV, and is negative since it favours the minority spin.", "This is the lowest state found from 27 collinear starts. The list's distances and energies, per Co, are from rougher runs with fewer k-points, on the structure relaxed from parallel spins. With the two compared states relaxed and with the full k-points, the best other state (spins opposed in none of the Co3–Co3 pairs at 2.45 Å, half of Co2–Co3 at 2.45 Å, none of Co2–Co2 at 2.46 Å and none of Co1–Co2 at 2.56 Å) lies 182 meV per Co higher. The list leaves out further states, from +216 up."]}}